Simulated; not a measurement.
{"formula": "ZnCl6", "space_group": "P-1", "property": "refractive index and optical absorption", "method": {"name": "r²SCAN+rVV10 by independent particles, moved to HSE06's gap, without excitons, local fields, phonons or spin–orbit coupling", "program": "dft", "known_error": "In our tests on 54 crystals with direct gaps over 1.2 eV, it missed the refractive index measured below the gap by 3% on average, while Abbe numbers were about a quarter too high, and absorption near the edge was often only half the measured."}, "notes": ["Local fields would lower the index and the absorption most for light polarised perpendicular to its chains.", "The onsets share the error of HSE06's gap. In our tests on 31 oxides and halides of Zn, Cd, Ga, In, Ge, Sn or Sb, HSE06's gap was nearly always narrower than the measured one, by 0.55 eV on average.", "Coordinates of k are in the reciprocal axes of the conventional cell.", "The remaining notes are on the crystal's structure and ground state.", "The gap of a halide in r²SCAN+rVV10 is typically 25 to 35% too narrow, by our tests."], "caution": "The crystal's structure or ground state is in some doubt; see the notes after the results.", "structure": {"cell": {"a": 3.521, "b": 6.489, "c": 7.265, "alpha": 94.3, "beta": 94.43, "gamma": 88.8}, "sites": [["Zn", "1a", 0, 0, 0], ["Cl", "2i", 0.2123, 0.742, 0.4478], ["Cl", "2i", 0.0097, 0.3352, 0.8137], ["Cl", "2i", 0.4823, 0.8415, 0.8172]], "relaxed_in": "r²SCAN+rVV10", "starting_structure": "a calculated one from the Open Quantum Materials Database"}, "values": {"refractive_index_at_long_wavelengths": 1.93, "electronic_permittivity": 3.82, "refractive_index_at_589_nm": 1.99, "refractive_index_at_589_nm_by_polarisation": {"at 20° from b": 1.71, "at 23° from a": 1.74, "at 26° from c": 2.52}, "birefringence_at_long_wavelengths": 0.69, "birefringence_at_589_nm": 0.808, "abbe_number": 19, "onset_of_direct_absorption_at_1_per_μm_eV": 3.83, "onset_above_band_gap_eV": 0.35, "onset_of_direct_absorption_at_10_per_μm_eV": 4.04, "direct_absorption_at_589_nm_per_μm": 0, "efficiency_of_an_ideal_solar_cell_0.5_μm_thick_by_direct_absorption_percent": 0.3}, "ground_state": {"method": "r²SCAN+rVV10", "program": "dft", "energy_above_hull_meV_per_atom": 53, "magnetic_order": "none"}, "notes_on_the_results": {"notes": ["Every transition is moved up by 1.16 eV, which makes the least direct gap 3.65 eV, as in HSE06. The band gap in HSE06 is 3.48 eV, and without phonons nothing is absorbed between the two.", "The transition across r²SCAN+rVV10's least direct gap, at the zone-boundary point k = (0, 0, 0.5), is forbidden or nearly so: its Kane energy 2|p|²/m is under 0.01 eV. The first transition at that point whose mean Kane energy is 1 eV or more lies 1.10 eV higher.", "Some polarisation reaches 1 per μm at 3.78 eV, and at 3.93 eV all of them do, a spread of 0.15 eV. The first polarisation lies at 36° from c and the last at 36° from a, 90° apart.", "Up to 11 eV, the mean ε₂, smoothed by 0.1 eV, has peaks of 4.9 at 5.0 eV, 1.4 at 6.9 eV, 1.6 at 8.2 eV and 4.4 at 9.5 eV.", "The mean indices, the absorption, its onsets and the efficiency are from n and k averaged over the three principal polarisations, whose permittivities are the eigenvalues of the complex tensor. The electronic permittivity is the mean of those eigenvalues in the static limit, and so needn't be the mean index squared.", "The remaining notes are on the crystal's structure and ground state.", "The crystal's relaxation moved far from the starting structure."]}, "run_times": {"this_property": ["HSE06 single point with band energies (7 atoms, 63 k-points, bands at 12 k-points): 16 s on 16 vCPUs (Intel Xeon).", "r²SCAN+rVV10 single point with independent-particle optics (7 atoms, 108 k-points, 59 bands, k·p interpolation between the k-points): 51 s on 4 vCPUs (Intel Xeon).", "r²SCAN+rVV10 single point with independent-particle optics (7 atoms, 108 k-points, 1 k-point for the optics, 13 empty bands): 30 s on 4 vCPUs (Intel Xeon).", "Together these used 9.7 vCPU-minutes."]}}